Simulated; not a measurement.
{"formula": "BaSm2S4", "space_group": "Pnma", "property": "lattice thermal conductivity", "of": {"temperature_K": 600}, "method": {"name": "the phonons' Boltzmann equation with three-phonon, four-phonon and isotope scattering, and wave-like tunnelling between branches, on forces from r²SCAN+rVV10", "program": "Our DFT code, phono3py 4.13 and FourPhonon 1.3, with our own scripts for the force constants", "known_error": "In our test of r²SCAN near 300 K on 7 crystals with such strongly damped phonons, it was typically a factor of 1.4 from the measured value, and mostly too low."}, "notes": ["The conductivity is a mean over directions, for the perfect lattice as it is at 0 K, whether or not that survives to this temperature.", "The force constants were fitted to the forces in 50 randomly displaced supercells, with Born charges found by perturbation theory in our DFT code with r²SCAN.", "The strongest bonds set the cubic forces' share, which says little of a loosely held atom.", "The carriers' medians are weighted by the heat that each mode carries, and that of the free path needn't be the product of the other two. These medians follow whichever modes still carry the heat, so more scattering can raise them.", "The carriers' speed along a direction is only its part that way, and the figures that name no direction are of the mean.", "Branches are counted from the lowest at each wavevector.", "The phonons' mesh has 195 wavevectors, and a listed mode's share of the heat is that of all its equivalent wavevectors together. The modes nearest Γ also stand for the longer waves that the mesh misses, so their shares, and those of the lowest frequencies, depend on the mesh.", "Tunnelling between branches is in the conductivity, and is left out of the shares of the heat and of the medians.", "The 4f levels of Sm, which scatter phonons and hold heat in a real crystal, are left out.", "An element's sites are numbered in the order in which the structure lists them.", "Wavevectors q are in the reciprocal axes of the conventional cell.", "Our tests of these vibrations against measurement had no crystal with a partly filled 4f shell in the core.", "The remaining notes are on the crystal's structure and ground state.", "Sm is calculated as trivalent, with its 4f electrons held in the core, so their moment and levels are left out. Its PAW file is pslibrary's, regenerated with an added f projector that was set by agreement with VASP.", "Sm's empty 4f level may really lie below the conduction band, and narrow the gap.", "The gap in r²SCAN+rVV10 is usually too narrow, unless a real 4f level lies inside it."], "caution": "Some of these results are doubtful; see the notes after them.", "values": {"conductivity_W_per_m_K": 1.5, "conductivity_by_axis_W_per_m_K": {"a": 0.92, "b": 2.2, "c": 1.2}, "isotopically_pure_conductivity_W_per_m_K": 1.5, "conductivity_in_100_nm_grains_W_per_m_K": 1.2, "conductivity_by_axis_within_one_100_nm_grain_W_per_m_K": {"a": 0.76, "b": 1.8, "c": 0.97}, "frequency_below_which_heat_is_carried_in_100_nm_grains_cm-1": {"50%": 50, "90%": 106}, "percent_of_heat_by_the_lowest_three_branches_in_100_nm_grains": 40, "lattice_thermal_diffusivity_mm2_per_s": 0.94, "isochoric_heat_capacity_MJ_per_m3_K": 1.54, "heat_carriers": {"median_free_path_nm": 15, "median_speed_km_per_s": 2.2, "median_lifetime_ps": 6.9, "percent_of_heat_capacity_that_carries_half_the_heat": 0.86}, "heat_carriers_along_the_best_direction": {"median_speed_km_per_s": 1.9, "median_lifetime_ps": 4.6, "percent_of_heat_capacity_that_carries_half_the_heat": 0.77}, "heat_carriers_along_the_worst_direction": {"median_speed_km_per_s": 1.4, "median_lifetime_ps": 9.0, "percent_of_heat_capacity_that_carries_half_the_heat": 0.43}, "frequency_below_which_heat_is_carried_cm-1": {"50%": 42, "90%": 101}, "percent_of_heat_by_frequency_cm-1": {"0 to 20": 10, "20 to 40": 37, "40 to 60": 21, "60 to 80": 11, "80 to 100": 11, "100 to 120": 6, "over 120": 5}, "percent_of_heat_by_branch": {"1": 15, "2": 20, "3": 14, "4": 7, "5": 5, "6": 4, "7 to 84": 35}, "modes_that_carry_the_most_heat": [{"branch": 3, "at": "q = (0, 1/13, 0)", "equivalent_wavevectors": 2, "frequency_cm-1": 30, "speed_km_per_s": 4.8, "lifetime_ps": 40, "percent_of_heat": 7.4}, {"branch": 2, "at": "q = (1/5, 1/13, 1/3)", "equivalent_wavevectors": 8, "frequency_cm-1": 27, "speed_km_per_s": 2.3, "lifetime_ps": 21, "percent_of_heat": 3.0}, {"branch": 5, "at": "q = (0, 1/13, 1/3)", "equivalent_wavevectors": 4, "frequency_cm-1": 47, "speed_km_per_s": 4.4, "lifetime_ps": 8.9, "percent_of_heat": 2.7}, {"branch": 2, "at": "q = (0, 1/13, 1/3)", "equivalent_wavevectors": 4, "frequency_cm-1": 24, "speed_km_per_s": 2.3, "lifetime_ps": 31, "percent_of_heat": 2.6}, {"branch": 3, "at": "q = (1/5, 1/13, 0)", "equivalent_wavevectors": 4, "frequency_cm-1": 37, "speed_km_per_s": 4.1, "lifetime_ps": 11, "percent_of_heat": 2.6}, {"branch": 6, "at": "q = (1/5, 1/13, 1/3)", "equivalent_wavevectors": 8, "frequency_cm-1": 50, "speed_km_per_s": 3.5, "lifetime_ps": 6.4, "percent_of_heat": 2.2}, {"branch": 4, "at": "q = (0, 0, 1/3)", "equivalent_wavevectors": 2, "frequency_cm-1": 36, "speed_km_per_s": 3.5, "lifetime_ps": 16, "percent_of_heat": 2.2}, {"branch": 2, "at": "q = (0, 1/13, 0)", "equivalent_wavevectors": 2, "frequency_cm-1": 17, "speed_km_per_s": 2.7, "lifetime_ps": 26, "percent_of_heat": 1.6}], "heat_capacity_weighted_anharmonic_linewidth_percent_of_frequency": 4.2, "cubic_forces_at_classical_thermal_displacements_percent_of_harmonic": 26, "four_phonon_percent_of_heat_carrying_phonons_scattering": 9, "tunnelling_percent_of_conductivity": 15}, "structure": {"cell": {"a": 12.246, "b": 4.12, "c": 14.716}, "sites": [["Ba", "4c", 0.2463, 0.25, 0.1596], ["Sm", "4c", 0.0766, 0.25, 0.3932], ["Sm", "4c", 0.0757, 0.25, 0.8961], ["S", "4c", 0.0778, 0.25, 0.5803], ["S", "4c", 0.2886, 0.25, 0.8278], ["S", "4c", 0.369, 0.25, 0.5211], ["S", "4c", 0.4835, 0.25, 0.2822]], "relaxed_in": "r²SCAN+rVV10", "starting_structure": "a measured one from the Crystallography Open Database"}, "ground_state": {"method": "r²SCAN+rVV10", "program": "our DFT code", "energy_above_hull_meV_per_atom": 0, "magnetic_order_without_4f_moments": "none"}, "notes_on_the_results": {"notes": ["The conductivity would be 9% higher without four-phonon scattering, and 1% lower in the relaxation-time approximation.", "Our own correction for the longest sound waves, which phono3py's mesh samples poorly, gives 13% of the conductivity.", "The grains' walls are taken to scatter every phonon. The conductivity in grains includes 0.22 W/(m K) of tunnelling, which was calculated again with the walls' scattering added to the modes' widths. The values by axis within one grain include tunnelling.", "Tunnelling isn't calculated again for the mean values without four-phonon scattering and with one isotope of each element, but is held at 0.22 W/(m K).", "By the fitted force constants, the lowest optical mode at Γ is 38 cm⁻¹, moving the atoms mostly along a, with 62% of its kinetic energy on Sm (42% on Sm1 and 20% on Sm2), 19% on Ba and 19% on S; and the lowest mode of the waves that double the cell, at q = (0, 0, 1/2), is 23 cm⁻¹, moving the atoms mostly along a, with 55% of its kinetic energy on Sm (31% on Sm1 and 24% on Sm2), 24% on Ba and 21% on S. Under 40 cm⁻¹ the fit can be off by tens of cm⁻¹, and can hide a weak instability. A mode can be low because its atoms are heavy, so these shares needn't show which atom is held most loosely.", "At 600 K its phonons are strongly damped. Heat then also shifts their frequencies, which is left out, and can change the value by a third or more.", "A separate calculation of its harmonic spectrum, by frozen waves, found no imaginary mode at its own wavevectors."]}, "run_times": {"this_property": ["Drawing of randomly displaced supercells: 2 s on 4 vCPUs (AMD EPYC).", "Our DFT code, r²SCAN+rVV10 single point, 54 runs: from 10 s (84 atoms, 4 k-points) to 3.0 min (140 atoms, 2×2×2 k-mesh) on 16 vCPUs, summing to 40 min.", "Our DFT code, r²SCAN DFPT permittivity and Born charges with their ground state (28 atoms, 24 k-points, 128-point k-mesh for the field's response in a reduced basis): 17 min on 16 vCPUs (Intel Xeon).", "phono3py and FourPhonon, phonon Boltzmann transport with three-phonon scattering and randomly sampled four-phonon processes, after a fit of force constants to given forces (28 atoms, 195 three-phonon q-points): 7.0 min on 16 vCPUs (Intel Xeon).", "Together these used 17 vCPU-hours."]}}